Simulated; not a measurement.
{"formula": "LiAg2InCl6", "space_group": "R3", "property": "relaxed structure and formation energy", "method": {"name": "r²SCAN", "program": "dft", "known_error": "On oxides and halides in our tests, it missed measured formation enthalpies by 0.07 eV per atom and volumes by 1% on average. Its competing phases and elements may have used any of our builds. Put on one zero, their energies agreed within 0.13 meV per atom in nine of ten, but about one magnetic run in fifty ended in another state."}, "notes": ["A learned potential took the relaxation's first steps, and DFT finished it. No distortion of lower symmetry was looked for, except any that an order of spins or orbitals brings, so the crystal may be unstable against one.", "The hull is built from a list of measured and predicted phases of these elements, in the same method. Most of those were relaxed by a learned potential and then loosely by DFT, which in a few left the potential's cell as it was.", "In our tests the cohesive energies of 22 transition metals missed by 0.4 eV per atom on average, and a compound carries its elements' errors in proportion.", "A label such as Ag1 counts that element's sites, in the structure's order.", "The formation energy is relative to bcc Li, fcc Ag, tetragonal In and Cl₂ molecules.", "Our list of phases has no other structure of this formula, so none was compared.", "r²SCAN puts Cu's and Ag's filled d levels too high, so such a compound's gap is typically 1 to 2 eV too narrow, and can close."], "values": {"formation_energy_eV_per_atom": -1.218, "energy_above_hull_meV_per_atom": 13, "cohesive_energy_eV_per_atom": 2.97, "band_gap_eV": 2.64, "gap_is_direct": true, "least_direct_gap_eV": 2.64, "density_g_per_cm3": 4.02, "volume_Å3_per_atom": 22.71, "magnetic_order": "none", "dimensions_of_bonding": 3, "is_polar": true, "nearest_neighbours_Å": {"Li–Cl": 2.51, "In–Cl": 2.53, "Ag–Cl": 2.61}, "neighbours": {"Li": "6 Cl (3 at 2.51 and 3 at 2.71 Å) [LiCl₆ octahedron, angles 84 to 99°]", "Ag1": "6 Cl (3 at 2.63 and 3 at 2.94 Å) [AgCl₆ octahedron, uneven bonds, angles 76 to 110°]", "Ag2": "6 Cl (3 at 2.61 and 3 at 3.04 Å) [AgCl₆ octahedron, uneven bonds, angles 71 to 114°]", "In": "6 Cl (3 at 2.53 and 3 at 2.55 Å) [InCl₆ octahedron]", "Cl1": "1 In at 2.53 Å, 2 Ag at 2.61 and 2.94 Å and 1 Li at 2.71 Å", "Cl2": "1 Li at 2.51 Å, 1 In at 2.55 Å and 2 Ag at 2.63 and 3.04 Å"}, "shortest_distances_of_other_pairs_Å": {"Li–Ag": 3.77, "Ag–In": 3.79}, "lowest_mixture_of_other_formulas": [{"formula": "AgCl", "space_group": "Fm-3m", "share_of_atoms": 0.4, "formation_energy_eV_per_atom": -0.642, "structure_is_from": "the Materials Project"}, {"formula": "InCl3", "space_group": "C2/m", "share_of_atoms": 0.4, "formation_energy_eV_per_atom": -1.399, "structure_is_by_analogy": true}, {"formula": "LiCl", "space_group": "Fm-3m", "share_of_atoms": 0.2, "formation_energy_eV_per_atom": -2.071, "structure_is_from": "the Materials Project"}], "energy_above_that_mixture_meV_per_atom": 13}, "structure": {"cell": {"a": 6.699, "c": 17.528}, "sites": [["Li", "3a", 0, 0, 0], ["Ag", "3a", 0, 0, 0.2151], ["Ag", "3a", 0, 0, 0.726], ["In", "3a", 0, 0, 0.51], ["Cl", "9b", 0.0013, 0.377, 0.7642], ["Cl", "9b", 0.0154, 0.6365, 0.264]], "relaxed_in": "r²SCAN", "before_relaxation": {"source": "a calculated one from the Alexandria database", "space_group": "R3", "cell": {"a": 6.765, "c": 17.831}, "sites": [["Li", "3a", 0, 0, 0], ["Ag", "3a", 0, 0, 0.2172], ["Ag", "3a", 0, 0, 0.7298], ["In", "3a", 0, 0, 0.5143], ["Cl", "9b", 0.0009, 0.3749, 0.7694], ["Cl", "9b", 0.0178, 0.6402, 0.2687]]}}, "notes_on_the_results": {"notes": ["Through its 6 Cl, Li shares a face with 1 Ag, edges with 3 Ag, and corners with 3 Ag and 6 In. Through its 6 Cl, Ag1 shares a face with 1 Li, edges with 3 In, and corners with 3 Li and 6 Ag (Ag–Cl–Ag 117 to 122°). Through its 6 Cl, Ag2 shares a face with 1 In, edges with 3 Li, and corners with 6 Ag (Ag–Cl–Ag 117 to 122°) and 3 In. Through its 6 Cl, In shares a face with 1 Ag, edges with 3 Ag, and corners with 6 Li and 3 Ag.", "No moments survive from a start with parallel spins.", "The band gap is direct, at Γ."]}, "run_times": {"relaxation_and_ground_state": ["The learned potential PET-MAD, first guess at the structure, which DFT may not use (10 atoms): 15 s on 4 vCPUs (AMD EPYC).", "r²SCAN single point, 2 runs (10 atoms): 17 s (50 k-points, spin-polarised) and 26 s (6×6×6 k-mesh) on 4 vCPUs (Intel Xeon).", "r²SCAN relaxation (10 atoms, 50 k-points, 5 steps): 19 s on 4 vCPUs (Intel Xeon).", "r²SCAN single point with band energies, 3 runs (10 atoms, 50 k-points): from 11 s (bands at 10 k-points) to 22 s (bands at 41 k-points) on 4 vCPUs (Intel Xeon), summing to 45 s.", "Together these used 8.1 vCPU-minutes."]}}